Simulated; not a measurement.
{"formula": "ZnGaAlO4", "space_group": "Imma", "property": "point defect", "of": {"defect": "O vacancy", "site": ["O", "8i", 0.2298, 0.25, 0.0176]}, "method": {"name": "DD-RSH-CAM supercell at one k-point, with the atoms held where r²SCAN left them after a search in PBEsol, and corrected for its size", "program": "VASP 6.6.1, with our DFT code for the band gap and the permittivities, and pydefect 0.10.1 for the correction", "known_error": "Seven anion vacancies' levels were 0.2 eV from measured ones on average."}, "notes": ["The remaining notes are on the crystal's structure and ground state.", "The gap in r²SCAN is typically 20 to 30% too narrow, by our tests."], "caution": "Some of these results are doubtful; see the notes after them.", "structure": {"cell": {"a": 5.76, "b": 5.835, "c": 8.22}, "sites": [["Zn", "4e", 0, 0.25, 0.6266], ["Ga", "4a", 0, 0, 0], ["Al", "4c", 0.25, 0.25, 0.25], ["O", "8h", 0, 0.0309, 0.2414], ["O", "8i", 0.2298, 0.25, 0.0176]], "relaxed_in": "r²SCAN", "starting_structure": "a calculated one from the Alexandria database"}, "values": {"host_band_gap_eV": 6.78, "stable_charges": [2, 1, 0], "further_charges_may_be_stable": true, "transition_levels": [{"charges": "+2/+1", "above_valence_band_eV": 4.16, "below_conduction_band_eV": 2.62}, {"charges": "+1/0", "above_valence_band_eV": 4.25, "below_conduction_band_eV": 2.53}]}, "ground_state": {"method": "r²SCAN", "program": "our DFT code", "energy_above_hull_meV_per_atom": 8, "magnetic_order": "none"}, "notes_on_the_results": {"notes": ["Charges from +2 to 0 were calculated, in a supercell of 84 atoms whose images lie 10.0 Å apart. There, at one mean-value k-point, away from Γ, VASP relaxed eight defect structures with PBEsol, and then, with r²SCAN, the best at each charge that the defect held. A relaxation stops, often at its first step in the second functional, once it is predicted to gain under 4 meV more in the first or 8 meV in the second, and that gain is counted. One that runs out of steps may have up to 50 meV left. The size correction (after Kumagai and Oba) uses a static permittivity of 9.4 to 9.7 by axis. Of two sites it is on the one that is lowest at a charge of +2, by 0.08 eV in PBEsol. Its other charges were started only there, and on another site its levels may differ.", "VASP then ran DD-RSH-CAM on three of the defect's structures and on the perfect cell, with the atoms held. Those are the states that were stable in r²SCAN or might become so, and the hybrid hasn't tested any other charge. The valence-band top is the perfect cell's highest level, moved by r²SCAN's step from its k-point to the true top, and the gap of 6.8 eV is DD-RSH-CAM's by our DFT code. DD-RSH-CAM's share of exact exchange falls from 100% at short range to 28% at long range, which is the inverse of the crystal's electronic permittivity, and is half way between at 0.3 Å.", "As the Fermi level rises through the gap, the defect's charge goes from +2 to +1, then 0. (+2/+1) lies 4.16 eV above the valence-band top and 2.62 eV below the conduction-band bottom. (+1/0) lies 4.25 eV above the valence-band top and 2.53 eV below the conduction-band bottom. No negative state was found to be stable in the gap.", "Counting from the valence-band top, the study from r²SCAN's energies, in HSE06's gap of 5.1 eV, has (+2/+1) at 2.90 eV; (+1/0) at 2.93 eV. That puts (+2/+1) 2.20 eV and (+1/0) 2.17 eV below HSE06's conduction-band bottom.", "At a charge of +2, its nearest Al (at first 1.91 Å away) moves about 0.25 Å outwards, its nearest Zn (at first 1.96 Å away) moves about 0.4 Å outwards, and its 2 nearest Ga (at first 1.98 Å away) move about 0.2 Å outwards. At a charge of +1, with one unpaired electron and 46% of the atoms' spin on one Zn, one O and two Ga, its nearest Al (at first 1.91 Å away) moves about 0.2 Å outwards, its nearest Zn (at first 1.96 Å away) moves by under 0.05 Å on average, and its 2 nearest Ga (at first 1.98 Å away) move about 0.05 Å outwards. At a charge of 0, its nearest Al (at first 1.91 Å away) moves about 0.15 Å outwards, its nearest Zn (at first 1.96 Å away) moves about 0.35 Å inwards, and its 2 nearest Ga (at first 1.98 Å away) move about 0.1 Å inwards.", "No run was made at a negative charge, since the search stops where PBEsol shows no level of the defect's own for more electrons, so such a state isn't ruled out.", "The charge +1 is stable by only 0.04 eV, which is within this method's error, so it may not be stable at all. In our tests on nine oxides of Zn, Cd or main-group metals, DD-RSH-CAM's gap was always wider than the measured one, by 0.7 eV on average. So this gap may be too wide, and levels may lie nearer one edge or both than is given."]}, "run_times": {"this_property": ["Our DFT code, r²SCAN DFPT permittivity and Born charges with their ground state (14 atoms, 4×4×4 k-mesh, further k-points of its own for the field's response): 10 s on 16 vCPUs (AMD EPYC).", "Our DFT code, RPA@r²SCAN dielectric matrix at one q-point with its ground state (14 atoms, 4 k-points, 1,240 empty bands, 150 eV screening cutoff): 10 s on 16 vCPUs (AMD EPYC).", "Our DFT code, DD-RSH-CAM single point (14 atoms, 48 k-points): 13 s on 16 vCPUs (AMD EPYC 9R45).", "Our DFT code, DD-RSH-CAM's screened stand-in single point with band energies (14 atoms, 48 k-points, bands at 2 k-points): 32 s on 16 vCPUs (Intel Xeon).", "Our DFT code, r²SCAN single point (14 atoms, 4×4×4 k-mesh): 5 s on 4 vCPUs (Intel Xeon 6975P-C).", "Our DFT code, HSE06 single point with band energies (14 atoms, 48 k-points, bands at 2 k-points): 25 s on 16 vCPUs (Intel Xeon).", "Our DFT code, r²SCAN single point with band energies (14 atoms, 5×5×5 k-mesh, bands at 4 k-points): 9 s on 4 vCPUs (Intel Xeon 6975P-C).", "Our DFT code, r²SCAN DFPT Γ-point phonons, permittivity and Born charges with their ground state (14 atoms, 4×4×4 k-mesh, further k-points of its own for the field's response): 63 s on 4 vCPUs (Intel Xeon 6975P-C).", "pydefect, finite-size charge corrections, 9 runs: 2 to 3 s each on 4 vCPUs (AMD EPYC), summing to 22 s.", "Its runs, timed or not, include those on the perfect crystal, and the semilocal search for the defect's structures."]}}